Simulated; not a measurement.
{"formula": "C11H6F5NO2", "space_group": "P-1", "property": "relaxed structure and formation energy", "method": {"name": "r²SCAN+rVV10", "program": "dft", "known_error": "On molecular and organic crystals with hydrogen in our tests, none with a Hubbard U, it put 14 formation energies 0.1 eV per atom below their measured enthalpies, and made volumes 5% too small, on average. Its competing phases and elements may have used any of our builds. Put on one zero, their energies agreed within 0.13 meV per atom in nine of ten, but about one magnetic run in fifty ended in another state."}, "notes": ["The hull is built from a list of measured and predicted phases of these elements, in the same method. Most of those were relaxed by a learned potential and then loosely by DFT, which in a few left the potential's cell as it was.", "The formation energy leaves out zero-point energy, which matters with so much hydrogen.", "The cohesive energy is relative to free atoms, and not to free molecules.", "An organic compound can lie far above the hull and still keep, since its bonds change only over high barriers.", "The groups are judged by their atoms' distances, and leave out bonds to metals.", "A label such as C1 counts that element's sites, in the structure's order.", "The formation energy is relative to graphite, H₂ molecules, O₂ molecules, N₂ molecules and F₂ molecules.", "Our list of phases has no other structure of this formula, so none was compared.", "In a crystal of molecules, the gap in r²SCAN+rVV10 was typically 35 to 45% narrower than by G₀W₀ in our tests."], "caution": "Some of these results are doubtful; see the notes after them.", "values": {"formation_energy_eV_per_atom": -0.625, "energy_above_hull_meV_per_atom": 263, "cohesive_energy_eV_per_atom": 5.18, "band_gap_eV": 2.86, "gap_is_direct": true, "least_direct_gap_eV": 2.86, "density_g_per_cm3": 1.83, "volume_Å3_per_atom": 10.13, "magnetic_order": "none", "covalent_groups_of_non_metals_per_formula_unit": {"C11H6F5NO2": 1}, "dimensions_of_bonding": 0, "is_polar": false, "nearest_neighbours_Å": {"H–O": 1.01, "C–H": 1.08, "C–O": 1.23, "C–F": 1.33, "C–C": 1.37, "C–N": 1.4}, "neighbours": {"C1, C2, C3, C5 and C8": "1 H at 1.08 Å and 2 C at 1.37 to 1.42 Å (C–C–C 108 to 122°)", "C4": "2 F at 1.34 and 1.36 Å, 1 N at 1.43 Å and 1 C at 1.56 Å", "C6 and C9": "2 C at 1.37 to 1.46 Å and 1 N at 1.40 to 1.41 Å", "C7": "3 C (1 at 1.40, 1 at 1.41 and 1 at 1.42 Å)", "C10": "3 F (2 at 1.33 and 1 at 1.34 Å) and 1 C at 1.56 Å", "C11": "2 O at 1.23 and 1.32 Å (124° apart) and 1 C at 1.46 Å", "H1, H2, H3, H4 and H5": "1 C at 1.08 Å", "H6": "1 O at 1.01 Å, facing 1 O at 1.60 Å (O–H···O 175°)", "O1": "1 H at 1.01 Å and 1 C at 1.32 Å", "O2": "1 C at 1.23 Å", "N": "3 C (1 at 1.40, 1 at 1.41 and 1 at 1.43 Å)", "F1, F2, F3, F4 and F5": "1 C at 1.33 to 1.36 Å"}, "lowest_mixture_of_other_formulas": [{"formula": "NH4(HF)3F", "space_group": "R3c", "share_of_atoms": 0.411, "formation_energy_eV_per_atom": -1.365, "structure_is_from": "the Materials Project"}, {"formula": "C", "share_of_atoms": 0.384}, {"formula": "CO2", "space_group": "Pa-3", "share_of_atoms": 0.12, "formation_energy_eV_per_atom": -1.384, "structure_is_from": "the Materials Project"}, {"formula": "CF4", "space_group": "C2/c", "share_of_atoms": 0.079, "formation_energy_eV_per_atom": -2.036, "structure_is_from": "the Materials Project"}, {"formula": "N2", "space_group": "P4_2/mnm", "share_of_atoms": 0.006, "formation_energy_eV_per_atom": -0.047, "structure_is_from": "the Materials Project"}], "energy_above_that_mixture_meV_per_atom": 263}, "structure": {"cell": {"a": 7.104, "b": 8.575, "c": 8.869, "alpha": 109.39, "beta": 91.31, "gamma": 95.18}, "sites": [["C", "2i", 0.1097, 0.3253, 0.2621], ["C", "2i", 0.1384, 0.4989, 0.3317], ["C", "2i", 0.135, 0.2454, 0.1013], ["C", "2i", 0.1735, 0.1444, 0.7326], ["C", "2i", 0.1961, 0.5969, 0.2421], ["C", "2i", 0.1919, 0.3446, 0.0106], ["C", "2i", 0.2247, 0.5196, 0.0799], ["C", "2i", 0.2874, 0.5826, 0.9588], ["C", "2i", 0.292, 0.4515, 0.8199], ["C", "2i", 0.3235, 0.0181, 0.7089], ["C", "2i", 0.375, 0.4643, 0.6744], ["H", "2i", 0.0693, 0.2509, 0.336], ["H", "2i", 0.1195, 0.557, 0.4582], ["H", "2i", 0.1147, 0.1115, 0.0513], ["H", "2i", 0.2226, 0.7304, 0.296], ["H", "2i", 0.3311, 0.7101, 0.9708], ["H", "2i", 0.4756, 0.6274, 0.5848], ["O", "2i", 0.4066, 0.6202, 0.6811], ["O", "2i", 0.4161, 0.3455, 0.5616], ["N", "2i", 0.2317, 0.3031, 0.8489], ["F", "2i", 0.0173, 0.0733, 0.7803], ["F", "2i", 0.1257, 0.1571, 0.5907], ["F", "2i", 0.2626, 0.8784, 0.5903], ["F", "2i", 0.3479, 0.9835, 0.844], ["F", "2i", 0.4894, 0.0786, 0.6745]], "relaxed_in": "r²SCAN+rVV10", "before_relaxation": {"source": "a measured one from the Crystallography Open Database", "space_group": "P-1", "cell": {"a": 7.661, "b": 8.653, "c": 8.773, "alpha": 107.81, "beta": 94.34, "gamma": 95.67}, "sites": [["C", "2i", 0.1015, 0.3317, 0.2527], ["C", "2i", 0.1278, 0.5021, 0.3177], ["C", "2i", 0.1339, 0.2526, 0.0975], ["C", "2i", 0.1866, 0.1494, 0.7302], ["C", "2i", 0.1911, 0.5975, 0.2302], ["C", "2i", 0.1962, 0.3494, 0.0071], ["C", "2i", 0.2271, 0.521, 0.0721], ["C", "2i", 0.2943, 0.582, 0.9523], ["C", "2i", 0.304, 0.4538, 0.8189], ["C", "2i", 0.3235, 0.0293, 0.718], ["C", "2i", 0.3849, 0.4658, 0.6758], ["H", "2i", 0.0597, 0.2681, 0.3146], ["H", "2i", 0.1036, 0.5515, 0.4222], ["H", "2i", 0.1152, 0.1375, 0.0561], ["H", "2i", 0.2098, 0.7123, 0.2739], ["H", "2i", 0.3287, 0.6918, 0.9636], ["H", "2i", 0.4597, 0.6258, 0.5978], ["O", "2i", 0.4144, 0.6195, 0.6791], ["O", "2i", 0.4234, 0.3513, 0.5691], ["N", "2i", 0.2422, 0.3069, 0.8485], ["F", "2i", 0.039, 0.0755, 0.7688], ["F", "2i", 0.1431, 0.161, 0.5838], ["F", "2i", 0.2641, 0.8918, 0.5988], ["F", "2i", 0.3452, 0.9963, 0.8558], ["F", "2i", 0.4781, 0.0918, 0.6917]]}}, "measured": ["Measured at 180 K: a = 7.661 Å, b = 8.653 Å, c = 8.773 Å, α = 107.81°, β = 94.34° and γ = 95.67° (Bakhanovich et al., Organic & biomolecular chemistry, 2023; COD 7159571). The relaxed volume is 7.5% smaller. In the measured cell, the relaxed fractional coordinates put every atom but H within 0.21 Å of its measured place, and every H within 0.32 Å. A measured place of H is often rough, above all where it was found with X-rays, which hardly see H and put it too near the atom that it is bonded to."], "notes_on_the_results": {"notes": ["DFT reaches this structure both by itself and after a learned potential has taken the relaxation's first steps. No distortion of lower symmetry was looked for, except any that an order of spins or orbitals brings, so the crystal may be unstable against one.", "Its volume ends 7% smaller and its cell's a ends 7% shorter than in the measured structure from which it began. The calculation leaves out thermal and zero-point expansion.", "The strongest bonds, judged by their lengths, form separate C₁₁H₆O₂NF₅ groups, and the shortest contact between those is H–O at 1.60 Å. Between atoms other than H it is O–O at 2.60 Å.", "No moments survive from a start with parallel spins.", "The band gap is direct, at the zone-boundary point k = (0.5, 0, −0.5). The valence bands are as high at the zone-boundary point k = (0.5, −0.5, 0.5), to within 0.01 eV. Here k is in the reciprocal axes of the conventional cell."]}, "run_times": {"relaxation_and_ground_state": ["The learned potential PET-MAD, first guess at the structure, which DFT may not use (50 atoms): 36 s on 4 vCPUs (AMD EPYC).", "r²SCAN+rVV10 single point, 2 runs (50 atoms, 18 k-points, spin-polarised): 12 to 18 s each on 16 vCPUs (AMD EPYC).", "r²SCAN+rVV10 relaxation, 5 runs (50 atoms): from 7 s (18 k-points, 2 steps) to 53 s (96 k-points, 2 steps) on 16 vCPUs, summing to 2.2 min.", "r²SCAN+rVV10 single point with band energies, 3 runs (50 atoms, 24 k-points): from 9 s (bands at 15 k-points) to 80 s (bands at 108 k-points) on 16 vCPUs, summing to 1.8 min.", "Together these used 75 vCPU-minutes."]}}